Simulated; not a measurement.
{"fragment": "Ru(CH3C(CH)C(CH2)CH3)(CO)3", "formula": "RuC9H9O3", "face": "CsCl-type RuSi(110)", "about": "Part of a network of reactions for the thermal atomic layer deposition of RuSi on itself. The slab was cut from the crystal at rev-vdW-DF2's lattice (a = 2.931 Å), and is 6.3 Å thick, with its lowest 50% of atoms held and Ru and Si outermost. In rev-vdW-DF2 it had the lowest surface energy of 8 endings of 5 low-index faces that aren't polar, each in its smallest cell, at chemical potentials midway between those of the film's equilibria with its two neighbouring solids. In rev-vdW-DF2's tests of this slab with Cl, CO and an adatom, a finer k-mesh than the energies' moved an energy of adsorption by up to 0.03 eV (1.5%), a wider cell (where the site was the same) by 0.02 eV (1.1%), and more held layers by 0.04 eV (2.2%), where the percentages are of those energies' mean size. The film is taken to be this form of the crystal, though it may grow in another, or be amorphous.", "method": "Plane-wave PAW DFT. rev-vdW-DF2 made the structures and vibrations, from starts that learned potentials proposed, and r²SCAN+rVV10, optB88-vdW and RPBE are single points on those structures. optB88-vdW is close kin to rev-vdW-DF2, so their agreement shows little, and RPBE has no dispersion, so it binds large fragments too weakly. A star marks what is adsorbed. Each fragment is alone in its cell on a clean face, where a film that grows is crowded and rough. Energies are electronic, with no zero-point energy unless they say so. The slab is Ru56Si56, with its lowest 56 atoms held, in a cell of 1.70 nm² by 25 Å, with a dipole correction. Its k-mesh is 2×2 shifted for structures and 3×3 for energies, which are extrapolated from a Gaussian smearing of 0.2 eV. Each energy had a search for lower electronic states. rev-vdW-DF2's also tested for a magnet, and the other methods have spin only where it found one. Free molecules and solids were relaxed in rev-vdW-DF2 too, in cells and meshes of their own, and each method has one cutoff for them and the slab. Atoms count as bonded within 1.22 times the sum of their covalent radii plus 0.1 Å, and hollows of different stacking aren't told apart. Wavenumbers are with the slab held still, so by the reduced mass the stretch of a bond to one of its atoms is too low, by up to about half where that atom is much the lighter.", "search": "The learned potential PET-MAD relaxed 112 starts, which were made by docking it at random sites. It then tried 96 changes to the lowest. Another learned potential relaxed 144 more starts. DFT relaxed 4 of the proposed structures.", "known_errors": ["Against 9 binding energies of H, O and small molecules on Ru, Rh and Ir, derived from measurements, the mean absolute error was 0.33 eV (29% of the mean size) in rev-vdW-DF2, 0.49 (43%) in r²SCAN+rVV10, 0.33 (29%) in optB88-vdW and 0.29 (25%) in RPBE. In rev-vdW-DF2, all of them were too strong. RPBE's error is mostly that of NH₃ and two alkanes, which it binds too weakly or not at all. In rev-vdW-DF2, 7 differences between them of over 0.2 eV (0.61 on average) were 25% off, and 100% had the right sign. So rev-vdW-DF2 missed our pass mark (0.2 eV and 25%, with differences under 50% off and 85% right in sign). Trends between faces are barely tested. No measured case had a halogen, a precursor or a large ligand, or was on Mo or a compound.", "In all 26 whole reactions that were checked against tabulated enthalpies (of metal halides, carbonyls and RuO₄), all four methods put the way from the gaseous precursor to the film too far uphill, by a mean 1.6 to 1.9 eV a molecule (47% to 57% of the mean size). Their spread doesn't show this error, and how it's shared among the steps is unknown.", "A random 75 early fragments were searched again, about three times as hard and from another seed. In rev-vdW-DF2 that found a state over 0.1 eV lower (3% of a mean formation energy) in 6 of them, by at most 0.8 eV. The larger ones among them had had about 50 to 65 starts on PET-MAD, where later ones have 112."], "first_starts_that_became_something_else_on_PET-MAD": {"Ru(CH3C(CH)C(CH2)CH3)(CO)2* + CO*": 44, "Ru(CH3C(CH)C(CH2)CH3)(OCCO)(CO)*": 1, "Ru(CH3C(CH2)C(CH3)CHCO)(CO)* + CO*": 1, "Ru(CH3C(CH)C(CH2)CH3)(CO)* + 2 CO*": 1, "others": 1}, "formation_energy_eV": {"reaction": "Ru(solid) + 9 CH4(g) + 3 H2O(g) → Ru(CH3C(CH)C(CH2)CH3)(CO)3* + 16.5 H2(g)", "rev-vdW-DF2": 9.62, "r²SCAN+rVV10": 10.89, "optB88-vdW": 9.34, "RPBE": 12.92, "range": "3.58 eV, 33% of their mean size (1.55 eV without RPBE)", "signs": "agree"}, "in_rev-vdW-DF2": {"bonded": "Ru to 2 Ru and 2 Si; C to 1 Ru (×4)", "bonds_to_the_slab_Å": {"Ru1–Si(s)": [2.51, 2.53], "Ru1–Ru(s)": [2.85, 2.91], "C2–Ru(s)": [2.19], "C9–Ru(s)": [2.38], "C10–Ru(s)": [2.24], "C17–Ru(s)": [2.01]}, "own_bonds_Å": {"Ru1–C2": 2.12, "C2–C4": 1.42, "C4–C5": 1.51, "C4–C9": 1.48, "C9–C10": 1.42, "C9–C13": 1.52, "Ru1–C17": 2.22, "C17–O18": 1.18, "Ru1–C19": 1.91, "C19–O20": 1.16, "Ru1–C21": 1.91, "C21–O22": 1.15}, "bader_charge_e": -0.52, "bader_charges_e": {"Ru1": 0.47, "C2": -0.28, "C4": -0.04, "C5": 0.01, "C9": -0.08, "C10": -0.15, "C13": 0.02, "C17": 0.78, "O18": -1.11, "C19": 0.93, "O20": -1.1, "C21": 0.94, "O22": -1.11}, "work_function_eV": {"clean": 5.13, "with_it": 4.92}, "d_band_centre_of_the_bonded_atoms_when_clean_eV": -1.32, "largest_move_of_a_slab_atom_Å": 0.26, "wavenumbers_cm-1": "43 51 65 70 79 89 105 111 131 158 161 190 195 207 253 284 313 333 354 362 386 395 414 426 443 449 453 470 498 502 541 564 610 745 774 864 913 945 973 986 992 1005 1092 1182 1269 1324 1333 1347 1363 1403 1418 1433 1445 1449 1825 1963 2001 2900 2924 2961 2987 3003 3017 3024 3029 3143", "poses_and_their_eV_above_it_on_the_structures_mesh": [["Ru to 2 Ru and 2 Si; C to 1 Ru (×4)", 0.0], ["Ru to 2 Ru and 1 Si; C to 1 Ru and 1 Si; C to 1 Ru (×4)", 0.12], ["Ru to 2 Ru and 1 Si; C to 1 Ru (×4)", 0.47]], "structure_Å": "Ru1 0.00 0.00 1.91; C2 1.29 -1.66 2.18; H3 0.72 -2.51 2.57; C4 2.66 -1.82 2.47; C5 3.04 -3.15 3.08; H6 3.38 -3.00 4.12; H7 2.19 -3.84 3.08; H8 3.87 -3.64 2.54; C9 3.77 -0.84 2.34; C10 3.60 0.56 2.15; H11 4.44 1.18 2.46; H12 2.63 1.02 2.28; C13 5.10 -1.25 2.96; H14 5.48 -2.22 2.61; H15 4.97 -1.33 4.06; H16 5.86 -0.49 2.77; C17 -1.37 1.75 1.99; O18 -1.87 2.30 2.90; C19 0.75 0.91 3.41; O20 1.10 1.41 4.39; C21 -1.31 -0.91 2.96; O22 -2.08 -1.46 3.62; Si(s) 1.37 0.82 -0.03; Si(s) -1.19 -1.04 -0.06; Ru(s) -1.20 1.72 -0.01; Ru(s) 1.28 -1.77 0.00; Ru(s) 3.82 -0.19 0.05"}, "run_times": ["a search for a fragment's poses with the learned potential PET-MAD (134 atoms): 951 s on 16 vCPUs (AMD EPYC).", "relaxations with a learned potential, and not DFT (134 atoms): 47 s on one shared H100.", "rev-vdW-DF2 relaxation of a slab, 5 runs (112 to 134 atoms): 51 to 570 s each on 16 vCPUs (AMD EPYC, Intel Xeon).", "rev-vdW-DF2 single point on a slab, with a search for lower electronic states, 3 runs (112 to 134 atoms): 32 to 531 s each on 16 vCPUs (AMD EPYC).", "r²SCAN+rVV10 single point on a slab, with a search for lower electronic states, 2 runs (112 to 134 atoms): 232 to 1,088 s each on 16 vCPUs (AMD EPYC, Intel Xeon).", "optB88-vdW single point on a slab, with a search for lower electronic states, 2 runs (112 to 134 atoms): 64 to 129 s each on 16 vCPUs (AMD EPYC).", "RPBE single point on a slab, with a search for lower electronic states, 2 runs (112 to 134 atoms): 51 to 92 s each on 16 vCPUs (AMD EPYC, Intel Xeon).", "rev-vdW-DF2 force constants of an adsorbate by finite differences in the DFT code, 4 runs (134 atoms): 785 to 937 s each on 16 vCPUs (AMD EPYC)."]}